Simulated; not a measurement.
{"formula": "Sr(OH)2", "space_group": "Pnma", "property": "point defect", "of": {"defect": "H vacancy", "site": ["H", "4c", 0.4093, 0.25, 0.1885]}, "method": {"name": "r²SCAN supercell at one k-point, searched from several starting structures in PBEsol, corrected for its size, and set against HSE06's band edges", "program": "VASP 6.6.1, with our DFT code for the band edges and the permittivity, and pydefect 0.10.1 for the correction"}, "notes": ["The remaining notes are on the crystal's structure and ground state.", "The gap in r²SCAN is typically 20 to 30% too narrow, by our tests."], "caution": "Some of these results are doubtful; see the notes after them.", "structure": {"cell": {"a": 9.833, "b": 3.915, "c": 6.041}, "sites": [["Sr", "4c", 0.1602, 0.25, 0.102], ["O", "4c", 0.3737, 0.25, 0.8706], ["O", "4c", 0.3939, 0.25, 0.3473], ["H", "4c", 0.4093, 0.25, 0.1885], ["H", "4c", 0.4717, 0.25, 0.8718]], "relaxed_in": "r²SCAN", "starting_structure": "a calculated one from the Materials Project"}, "values": {"host_band_gap_eV": 5.92, "stable_charges": [1, 0, -1], "transition_levels": [{"charges": "+1/0", "above_valence_band_eV": 1.68, "below_conduction_band_eV": 4.24}, {"charges": "0/-1", "above_valence_band_eV": 2.37, "below_conduction_band_eV": 3.54}], "formation_energy_with_fermi_level_at_valence_band_top_eV": {"+1": -0.37, "0": 1.31, "-1": 3.68}, "formation_energy_with_fermi_level_in_mid_gap_eV": 0.72, "growth_for_these_energies": {"favours_the_defect": "most", "chemical_potentials_from_elements_at_0_K_eV": {"H": -1.41}, "in_equilibrium_with": ["O₂ gas at 1000 K and 1 bar", "solid SrO from the Materials Project"]}, "opposite_growth": {"chemical_potentials_from_elements_at_0_K_eV": {"H": -0.71}, "in_equilibrium_with": ["H₂ gas at 1000 K and 1 bar"], "adds_to_formation_energy_eV": 0.7}, "unpaired_electrons": {"+1": 0, "0": 1, "-1": 0}, "capture_of_a_carrier": {"charge_before": 0, "captures": "electron", "zero_phonon_line_eV": 3.55, "relaxation_energy_eV": 1.47, "mean_phonon_energy_meV": 53, "huang_rhys_factor": 27.8, "classical_barrier_to_nonradiative_capture_eV": 0.74, "emission_peak_if_radiative_eV": 2.08, "emission_width_at_300_K_eV": 0.75}}, "ground_state": {"method": "r²SCAN", "program": "our DFT code", "energy_above_hull_meV_per_atom": 0, "magnetic_order": "none"}, "notes_on_the_results": {"notes": ["Charges from +1 to −1 were calculated, in a supercell of 80 atoms whose images lie 9.9 Å apart. There, at one mean-value k-point, away from Γ, VASP relaxed eight defect structures with PBEsol, and then, with r²SCAN, the best at each charge that the defect held. A relaxation stops, often at its first step in the second functional, once it is predicted to gain under 4 meV more in the first or 8 meV in the second, and that gain is counted. One that runs out of steps may have up to 50 meV left. The size correction (after Kumagai and Oba) uses a static permittivity of 8.8 to 9.6 by axis. Of two sites it is on the one that is lowest at a charge of −1, by 0.24 eV in PBEsol. Its other charges were started only there, and on another site its levels may differ.", "Aligned by the mean electrostatic potential, HSE06's valence-band top lies 0.83 eV below r²SCAN's, and its conduction-band bottom 0.34 eV above r²SCAN's, whose gap is 4.75 eV with the supercell's settings. Unless it is said below, a deep level stays put while those edges move, so its depth changes by that edge's shift.", "At a charge of −1, one H atom nearby moves 1.0 Å, to lie between two empty sites, and then has 1 O at 0.98 Å. At a charge of 0, with one unpaired electron and 86% of the atoms' spin on one O, its nearest O (at first 0.97 Å away) moves about 0.05 Å outwards. At a charge of +1, one H atom nearby moves 1.4 Å, to lie between two empty sites, and then has 1 O at 1.01 Å, and two O have formed a bond of 1.50 Å.", "At a charge of 0 the defect can capture an electron from the conduction-band bottom, which frees 3.55 eV. The atoms then move, by 3.0 amu^½ Å in mass-weighted distance, and give 1.47 eV to phonons, so the emission peaks at 2.08 eV. Of that relaxation, 0.54 eV is the correction for the cell's size, mostly for the ions' polarisation beyond it. The motion and its forces are only those within the cell. By the forces that set off that motion, the phonons' mean energy is 53 meV, and so the Huang–Rhys factor is 28. That makes the band 0.65 eV wide at half its height in the cold, and 0.75 eV at 300 K. The two states' parabolas cross 0.74 eV up, which is the classical barrier to capture without light. Any error in HSE06's gap passes into these energies. Stiff modes rule the phonons' mean energy, so the Huang–Rhys factor is a lower bound. In our tests in GaN, this method's emission peaks were 0.15 to 0.9 eV too low.", "H₂ and O₂ are taken as no richer than at 1000 K and 1 bar, and all else is at 0 K. With the Fermi level less than 0.37 eV above the valence-band top, or less than 2.24 eV below the conduction-band bottom, its energy is below zero, so it would form until it had pushed the Fermi level back.", "Only the nearest neighbours are listed, so longer bonds may be left out. HSE06 often makes so wide a gap too narrow, by a few tenths of an eV or, in the widest, by over 2 eV, so levels may lie further from one edge or both than is given, and one just inside the true gap may be missed. The edges' error also passes into the formation energies of charged states, and of those with a shallow or localised carrier.", "The remaining notes are on the crystal's structure and ground state.", "An estimate puts this formula's other structure higher. It rests on a stored DFT result in ABINIT's r²SCAN, shifted by a fit to the scale of our DFT code's r²SCAN. Only the shift depends on a structure that a learned potential relaxed."], "on_the_method": {"known_error": "This sort of defect wasn't checked systematically, but donors' levels deeper than 0.1 eV were 0.4 eV from measured ones on average, and anion vacancies' 0.6 eV; formation energies were 0.5 eV off for Schottky and Frenkel pairs, nearly all in halides, and a like calculation of neutral oxygen vacancies was 0.8 eV off."}}, "run_times": {"this_property": ["Our DFT code, r²SCAN single point (20 atoms, 40 k-points): 6 s on 4 vCPUs (Intel Xeon).", "Our DFT code, HSE06 single point with band energies (20 atoms, 30 k-points, bands at 2 k-points): 36 s on 16 vCPUs (AMD EPYC).", "Our DFT code, r²SCAN single point with band energies (20 atoms, 96 k-points, bands at 4 k-points): 15 s on 4 vCPUs (Intel Xeon).", "Our DFT code, r²SCAN DFPT Γ-point phonons, permittivity and Born charges with their ground state (20 atoms, 40 k-points, further k-points of its own for the field's response): 32 s on 16 vCPUs (AMD EPYC).", "pydefect, finite-size charge corrections, 11 runs: 2 to 3 s each on 4 vCPUs, summing to 30 s.", "Its runs, timed or not, include those on the perfect crystal, and any on an element, but not those behind its hull of competing phases."]}}